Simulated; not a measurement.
{"formula": "HgAuO2", "space_group": "P-1", "property": "effective masses", "method": {"name": "r²SCAN without spin–orbit coupling or phonons, as the bare bands' conductivity masses, averaged over each edge's carriers at 300 K", "program": "The DFT code and BoltzTraP2 26.3.1", "known_error": "We have no test on the edges of a gap that may lie between d levels, whose masses depend strongly on the functional."}, "notes": ["A carrier's mass is the harmonic mean over directions.", "The distance to the next band is the least at one k-point, among the states within 0.1 eV of the edge.", "Coordinates of k are in the reciprocal axes of the conventional cell."], "caution": "Some of these results are doubtful; see the notes after them.", "values": {"electron_mass_mₑ": 0.52, "electron_masses_by_direction_mₑ": {"at 13° from the normal to the ab plane": 0.3, "at 20° from [110]": 0.48, "at 18° from a": 3.4}, "electron_density_of_states_mass_mₑ": 0.91, "effective_density_of_conduction_states_at_300_K_per_cm3": 2.2e+19, "conduction_bottom_at": "zone-boundary point k = (0, 0.5, 0.5)", "distance_to_the_next_conduction_band_eV": 1.54, "hole_mass_mₑ": 1.1, "hole_masses_by_direction_mₑ": {"at 8° from [01−1]": 0.73, "at 27° from [110]": 1.3, "at 13° from [1−1−1]": 1.8}, "hole_density_of_states_mass_mₑ": 1.7, "effective_density_of_valence_states_at_300_K_per_cm3": 5.4e+19, "valence_top_at": "zone-boundary point k = (0.5, −0.5, 0)", "distance_to_the_next_valence_band_eV": 0.5}, "structure": {"cell": {"a": 3.931, "b": 5.806, "c": 5.989, "alpha": 68.39, "beta": 73.15, "gamma": 90.28}, "sites": [["Hg", "2i", 0.2297, 0.7552, 0.4544], ["Au", "1a", 0, 0, 0], ["Au", "1e", 0.5, 0.5, 0], ["O", "2i", 0.2971, 0.2214, 0.3391], ["O", "2i", 0.3263, 0.3263, 0.8106]], "relaxed_in": "r²SCAN", "starting_structure": "a calculated one from the Alexandria database"}, "ground_state": {"method": "r²SCAN", "program": "dft", "energy_above_hull_meV_per_atom": 55, "magnetic_order": "none"}, "notes_on_the_results": {"notes": ["The gap of these bands, 0.56 eV, is well under HSE06's with spin–orbit coupling, 1.33, so a light band's mass is probably too light.", "The remaining notes are on the crystal's structure and ground state.", "In our tests on compounds of Rh, Ir, Pd, Pt or Au with oxygen or a halogen, so narrow a gap in r²SCAN was typically 45 to 65% narrower than HSE06's, which may itself be too wide."]}, "run_times": {"this_property": ["r²SCAN single point with band energies, 5 runs (8 atoms, 200 k-points): from 4 s (bands at 267 k-points) to 5 s (bands at 320 k-points) on 16 vCPUs (AMD EPYC), summing to 24 s.", "BoltzTraP2, band interpolation and Boltzmann transport (8 atoms, 3 bands, 754 irreducible k-points): 15 s on 4 vCPUs (AMD EPYC).", "Together these used 7.4 vCPU-minutes."]}}